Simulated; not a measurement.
{"step": "cyclo[CH(SiH2)CHCHCHCH]* → (Cp)* + SiH2*", "abbreviations": {"Cp": "cyclopentadienyl, C5H5"}, "face": "Mo₅Si₃(110)", "about": "Part of a network of reactions for the thermal atomic layer deposition of Mo5Si3 on itself. The slab was cut from the crystal at rev-vdW-DF2's lattice (a = 9.661, c = 4.905 Å), and is 6.8 Å thick, with its lowest 39% of atoms held and Si outermost. In rev-vdW-DF2 it had the lowest surface energy of 18 endings of 3 low-index faces that aren't polar, each in its smallest cell, at chemical potentials midway between those of the film's equilibria with its two neighbouring solids. In rev-vdW-DF2's tests of this slab with Cl, CO and an adatom, a finer k-mesh than the energies' moved an energy of adsorption by up to 0.01 eV (0.7%), a wider cell (where the site was the same) by 0.010 eV (0.5%), and more held layers by 0.11 eV (5.8%), where the percentages are of those energies' mean size.", "method": "Plane-wave PAW DFT in our DFT code. rev-vdW-DF2 made the structures and vibrations, from starts that learned potentials proposed, and r²SCAN+rVV10, optB88-vdW and RPBE are single points on those structures. optB88-vdW is close kin to rev-vdW-DF2, so their agreement shows little, and RPBE has no dispersion, so it binds large fragments too weakly. A star marks what is adsorbed. Each fragment is alone in its cell on a clean face, where a film that grows is crowded and rough. Energies are electronic, with no zero-point energy unless they say so. The slab is Mo30Si24, with its lowest 21 atoms held, in a cell of 1.01 nm² by 25 Å, with a dipole correction. Its k-mesh is 2×2 shifted for structures and 3×3 for energies, which are extrapolated from a Gaussian smearing of 0.2 eV. Each energy had a search for lower electronic states. rev-vdW-DF2's also tested for a magnet, and the other methods have spin only where it found one. Wavenumbers are with the slab held still, so by the reduced mass the stretch of a bond to one of its atoms is too low, by up to about half where that atom is much the lighter. Reactants and products are each at their lowest found, and apart, from runs that aren't among those timed here. Atoms count as bonded within 1.22 times the sum of their covalent radii plus 0.1 Å, and hollows of different stacking aren't told apart.", "search": "The learned potential PET-MAD began 18 scans and 40 guesses with the bonds half made, and refined the lowest, which it also tried at 24 other places. Another learned potential climbed from 32 copies of the lowest tops. DFT tried 4 of the lowest paths, and a lower one may exist. Moves between sites and conformers are taken to be faster than the step. One calculator jumped between all these structures, which is the likely cause of any warning on its trajectory's energy.", "known_errors": ["Against 15 barriers of small molecules on Ru, Rh, Ir and NiAl, derived from measurements (three are those of functionals that match molecular beams, one of them RPBE), the mean absolute error was 0.41 eV (46% of the mean size) in rev-vdW-DF2, 0.50 (55%) in r²SCAN+rVV10, 0.35 (39%) in optB88-vdW and 0.16 (18%) in RPBE. On average rev-vdW-DF2 put the 7 from the gas 0.56 eV (77%) too low, the 5 splittings on the surface 0.29 eV (31%) too low and the 3 recombinations 0.28 eV (22%) too high. In rev-vdW-DF2, 29 differences between them of over 0.2 eV (0.87 on average) were 58% off, and 86% had the right sign. So rev-vdW-DF2 missed our pass mark (0.2 eV and 25%, with differences under 50% off and 85% right in sign). RPBE met it. Trends between faces are barely tested. No measured case had a halogen, a precursor or a large ligand, or was on Mo or a silicide.", "A random 162 steps were searched again on PET-MAD alone, about three times as hard and from another seed. In rev-vdW-DF2 its top was over 0.1 eV lower (about 14% of a typical barrier) in 24, and that much higher in 11. Only 10 of the lower ones were converged saddles that lead to the products, and those were at most 0.5 eV lower.", "As a test of the program alone, VASP made r²SCAN+rVV10 single points on the same structures for 1099 steps of smaller fragments without spin. Its barriers differed from our DFT code's by a mean 0.004 eV (0.6% of their mean size), and by at most 0.03."], "outcome": "The top is a saddle that was converged on DFT's forces, with a negative curvature along its mode. DFT relaxations from its two sides gave the structures before and after it. Those could stop at 0.05 eV/Å, so either may be a shelf and no true minimum.", "top_above_the_reactants_eV": {"rev-vdW-DF2": 0.99, "r²SCAN+rVV10": 1.06, "optB88-vdW": 1.03, "RPBE": 0.98, "range": "0.08 eV, 8% of their mean size (0.07 eV without RPBE)"}, "reaction_energy_eV": {"rev-vdW-DF2": 0.52, "r²SCAN+rVV10": 0.58, "optB88-vdW": 0.51, "RPBE": 0.53, "range": "0.07 eV, 13% of their mean size (0.07 eV without RPBE)", "signs": "agree"}, "rates": {"about": "By transition-state theory, at kT/h over the highest in free energy of the top and the two sides, with no tunnelling, diffusion or count of equivalent paths. Where two fragments meet, a constant is per site, and is to be multiplied by both coverages. The adsorbate's atoms vibrate harmonically on a rigid slab, with imaginary modes and those under 50 cm⁻¹ raised to that, which understates the entropy of what is loosely bound.", "°C": [200, 300, 400], "forward": {"rev-vdW-DF2_zero_point_change_to_the_top_eV": -0.07, "rev-vdW-DF2_prefactor_over_the_top_at_300_°C_per_s": "2.8e+13", "log10_rate_constant_per_s": {"rev-vdW-DF2": [3.5, 5.3, 6.6], "r²SCAN+rVV10": [2.8, 4.7, 6.1], "optB88-vdW": [3.1, 5.0, 6.3], "RPBE": [3.6, 5.4, 6.7], "range": [0.8, 0.7, 0.6], "range_without_RPBE": [0.7, 0.6, 0.5]}}, "backward": {"rev-vdW-DF2_zero_point_change_to_the_top_eV": -0.02, "rev-vdW-DF2_prefactor_over_the_top_at_300_°C_per_s": "4.5e+12", "log10_rate_constant_per_s": {"rev-vdW-DF2": [7.8, 8.7, 9.3], "r²SCAN+rVV10": [7.8, 8.6, 9.2], "optB88-vdW": [7.3, 8.3, 8.9], "RPBE": [8.0, 8.9, 9.4], "range": [0.7, 0.6, 0.5], "range_without_RPBE": [0.5, 0.4, 0.4]}}}, "in_rev-vdW-DF2": {"apart": {"cyclo[CH(SiH2)CHCHCHCH]*": "Si to 2 Mo; H to 1 Mo; C to 1 Si (×2)", "(Cp)*": "C to 1 Si (×2); C to 1 Mo", "SiH2*": "Si to 2 Mo"}, "along_the_path": {"before": {"eV_against_the_top_on_the_structures_mesh": -0.94, "parting_Si1–C4_Å": 1.95, "bonded": "Si to 2 Mo; H to 1 Mo; C to 1 Si (×2)"}, "top": {"eV_against_the_top_on_the_structures_mesh": 0.0, "parting_Si1–C4_Å": 2.88, "bonded": "Si to 2 Mo and 1 Si; H to 1 Mo; C to 1 Si (×2)"}, "after": {"eV_against_the_top_on_the_structures_mesh": -0.05, "parting_Si1–C4_Å": 3.37, "bonded": "Si to 2 Mo and 1 Si; H to 1 Mo; C to 1 Si (×2)"}}, "at_the_top": {"bonds_to_the_slab_Å": {"Si1–Mo(s)": [2.38, 2.6], "Si1–Si(s)": [2.69], "H3–Mo(s)": [1.88], "C10–Si(s)": [1.97], "C12–Si(s)": [2.02]}, "own_bonds_Å": {"Si1–H2": 1.5, "Si1–H3": 1.63, "C4–C6": 1.41, "C6–C8": 1.38, "C8–C10": 1.48, "C4–C12": 1.47, "C10–C12": 1.54}, "bader_charge_e": -1.09, "bader_charges_e": {"Si1": 1.05, "C4": -0.08, "C6": -0.02, "C8": -0.05, "C10": -0.54, "C12": -0.47}, "work_function_eV": {"clean": 4.92, "with_it": 4.03}, "d_band_centre_of_the_bonded_atoms_when_clean_eV": -0.32, "largest_move_of_a_slab_atom_Å": 0.17, "wavenumbers_cm-1": "135i 69 94 161 175 191 276 332 350 423 459 561 612 627 697 729 762 795 858 895 910 935 972 1023 1048 1078 1157 1217 1290 1329 1380 1431 1457 2085 2927 3001 3093 3107 3117", "structure_Å": "Si1 0.00 0.00 0.98; H2 -0.71 0.51 2.21; H3 -0.60 -1.52 1.01; C4 2.43 -0.13 2.53; H5 1.62 0.42 3.02; C6 2.61 -1.53 2.58; H7 1.85 -2.25 2.85; C8 3.91 -1.84 2.22; H9 4.33 -2.85 2.18; C10 4.68 -0.62 1.92; H11 5.57 -0.47 2.56; C12 3.65 0.52 2.03; H13 3.97 1.42 2.57; Si(s) -1.59 1.05 -0.90; Mo(s) 1.23 0.41 -1.01; Mo(s) -0.67 -1.72 -0.86; Si(s) 5.33 -0.66 0.06; Si(s) 3.51 1.10 0.10"}}, "run_times": ["a search for a fragment's poses with the learned potential PET-MAD (67 atoms): 546 s on 16 vCPUs (AMD EPYC).", "a search for a step's saddles with the learned potential PET-MAD (67 atoms): 1,120 s on 16 vCPUs (Intel Xeon).", "rev-vdW-DF2 search for a saddle and its ends in our DFT code, with the learned potential PET-MAD choosing the steps, 2 runs (67 atoms): 707 to 1,995 s each on 16 vCPUs (AMD EPYC, Intel Xeon).", "rev-vdW-DF2 relaxation of a slab in our DFT code (54 atoms): 20 s on 16 vCPUs (AMD EPYC).", "rev-vdW-DF2 single point on a slab in our DFT code, with a search for lower electronic states, 3 runs (54 to 67 atoms): 17 to 232 s each on 16 vCPUs (AMD EPYC, Intel Xeon).", "r²SCAN+rVV10 single point on a slab in our DFT code, with a search for lower electronic states, 2 runs (54 to 67 atoms): 51 to 84 s each on 16 vCPUs (AMD EPYC).", "optB88-vdW single point on a slab in our DFT code, with a search for lower electronic states, 2 runs (54 to 67 atoms): 41 to 42 s each on 16 vCPUs (AMD EPYC, Intel Xeon).", "RPBE single point on a slab in our DFT code, with a search for lower electronic states, 2 runs (54 to 67 atoms): 25 to 41 s each on 16 vCPUs (AMD EPYC, Intel Xeon).", "searches for saddles and their ends with a learned potential, and not DFT (67 atoms): 17 s on one shared H100.", "rev-vdW-DF2 force constants of an adsorbate by finite differences in our DFT code, 3 runs (67 atoms): 252 to 380 s each on 16 vCPUs (AMD EPYC, Intel Xeon)."]}